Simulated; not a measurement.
{"formula": "C10H20N2O2", "space_group": "P-1", "property": "relaxed structure and formation energy", "method": {"name": "r²SCAN+rVV10", "program": "dft", "known_error": "On molecular and organic crystals with hydrogen in our tests, none with a Hubbard U, it put 14 formation energies 0.1 eV per atom below their measured enthalpies, and made volumes 5% too small, on average. Its competing phases and elements may have used any of our builds. Put on one zero, their energies agreed within 0.13 meV per atom in nine of ten, but about one magnetic run in fifty ended in another state."}, "notes": ["The hull is built from a list of measured and predicted phases of these elements, in the same method. Most of those were relaxed by a learned potential and then loosely by DFT, which in a few left the potential's cell as it was.", "The formation energy leaves out zero-point energy, which matters with so much hydrogen, and in our tests those of compounds rich in N–H bonds lay 0.06 to 0.19 eV per atom below their measured enthalpies.", "The cohesive energy is relative to free atoms, and not to free molecules.", "An organic compound can lie far above the hull and still keep, since its bonds change only over high barriers.", "The groups are judged by their atoms' distances, and leave out bonds to metals.", "A label such as C1 counts that element's sites, in the structure's order.", "The formation energy is relative to graphite, H₂ molecules, O₂ molecules and N₂ molecules.", "Our list of phases has no other structure of this formula, so none was compared.", "In a crystal of molecules, the gap in r²SCAN+rVV10 was typically 35 to 45% narrower than by G₀W₀ in our tests."], "caution": "Some of these results are doubtful; see the notes after them.", "structure": {"cell": {"a": 4.637, "b": 9.429, "c": 12.887, "alpha": 79.19, "beta": 90.67, "gamma": 82.84}, "sites": [["C", "2i", 0.0387, 0.3657, 0.1668], ["C", "2i", 0.031, 0.4491, 0.3419], ["C", "2i", 0.0776, 0.8066, 0.9431], ["C", "2i", 0.1307, 0.6216, 0.7339], ["C", "2i", 0.4716, 0.8049, 0.4496], ["C", "2i", 0.4847, 0.7881, 0.2586], ["C", "2i", 0.3552, 0.1898, 0.8453], ["C", "2i", 0.3582, 0.165, 0.6509], ["C", "2i", 0.499, 0.7463, 0.0725], ["C", "2i", 0.3116, 0.0052, 0.6774], ["H", "2i", 0.0875, 0.5459, 0.5858], ["H", "2i", 0.1046, 0.4713, 0.1319], ["H", "2i", 0.0607, 0.5603, 0.3052], ["H", "2i", 0.1754, 0.7297, 0.6952], ["H", "2i", 0.2348, 0.2872, 0.1846], ["H", "2i", 0.2085, 0.9336, 0.0433], ["H", "2i", 0.2465, 0.3891, 0.3646], ["H", "2i", 0.2581, 0.8711, 0.4396], ["H", "2i", 0.2668, 0.8501, 0.246], ["H", "2i", 0.1331, 0.2453, 0.8329], ["H", "2i", 0.1445, 0.2315, 0.637], ["H", "2i", 0.3066, 0.6094, 0.9489], ["H", "2i", 0.3411, 0.5567, 0.7583], ["H", "2i", 0.4803, 0.064, 0.3014], ["H", "2i", 0.1678, 0.9825, 0.7433], ["H", "2i", 0.2149, 0.9725, 0.6092], ["H", "2i", 0.4577, 0.6728, 0.282], ["H", "2i", 0.4366, 0.6905, 0.4697], ["H", "2i", 0.3477, 0.0738, 0.8741], ["H", "2i", 0.5859, 0.8315, 0.5166], ["O", "2i", 0.1282, 0.0982, 0.0922], ["O", "2i", 0.4195, 0.3764, 0.9436], ["N", "2i", 0.1364, 0.6798, 0.9118], ["N", "2i", 0.263, 0.8342, 0.0215]], "relaxed_in": "r²SCAN+rVV10", "before_relaxation": {"source": "a measured one from the Crystallography Open Database", "space_group": "P-1", "cell": {"a": 5.169, "b": 9.405, "c": 13.36, "alpha": 79.39, "beta": 86.39, "gamma": 81.86}, "sites": [["C", "2i", 0.0162, 0.3723, 0.1503], ["C", "2i", 0.056, 0.3977, 0.3295], ["C", "2i", 0.0904, 0.8033, 0.9487], ["C", "2i", 0.107, 0.6598, 0.7423], ["C", "2i", 0.416, 0.767, 0.4396], ["C", "2i", 0.4201, 0.7778, 0.2532], ["C", "2i", 0.4383, 0.1867, 0.8502], ["C", "2i", 0.44, 0.1816, 0.6608], ["C", "2i", 0.4433, 0.7465, 0.0732], ["C", "2i", 0.472, 0.0155, 0.6772], ["H", "2i", 0.0218, 0.6181, 0.6028], ["H", "2i", 0.0281, 0.4759, 0.1314], ["H", "2i", 0.0604, 0.5003, 0.3065], ["H", "2i", 0.1079, 0.764, 0.721], ["H", "2i", 0.1917, 0.32, 0.1487], ["H", "2i", 0.2054, 0.9181, 0.0404], ["H", "2i", 0.2306, 0.347, 0.3298], ["H", "2i", 0.2352, 0.8085, 0.4361], ["H", "2i", 0.2442, 0.8301, 0.2499], ["H", "2i", 0.2542, 0.2247, 0.8448], ["H", "2i", 0.2553, 0.2235, 0.6601], ["H", "2i", 0.2744, 0.6135, 0.9495], ["H", "2i", 0.2858, 0.6121, 0.741], ["H", "2i", 0.3452, 0.022, 0.3215], ["H", "2i", 0.3873, 0.9787, 0.7408], ["H", "2i", 0.3943, 0.9851, 0.6226], ["H", "2i", 0.4063, 0.6741, 0.2682], ["H", "2i", 0.4271, 0.662, 0.4515], ["H", "2i", 0.4528, 0.0817, 0.8721], ["H", "2i", 0.4937, 0.7964, 0.4943], ["O", "2i", 0.0898, 0.1047, 0.0849], ["O", "2i", 0.4753, 0.3756, 0.9396], ["N", "2i", 0.1443, 0.6729, 0.9231], ["N", "2i", 0.2441, 0.8332, 0.0239]]}}, "values": {"formation_energy_eV_per_atom": -0.304, "energy_above_hull_meV_per_atom": 69, "cohesive_energy_eV_per_atom": 4.39, "band_gap_eV": 4.83, "gap_is_direct": true, "least_direct_gap_eV": 4.83, "density_g_per_cm3": 1.21, "volume_Å3_per_atom": 8.07, "magnetic_order": "none", "covalent_groups_of_non_metals_per_formula_unit": {"C10H20N2O2": 1}, "dimensions_of_bonding": 0, "is_polar": false, "nearest_neighbours_Å": {"H–N": 1.02, "C–H": 1.09, "C–O": 1.23}, "neighbours": {"C1": "2 H at 1.09 Å (108° apart), 1 N at 1.45 Å and 1 C at 1.53 Å (N–C–C 111°)", "C2, C5 and C10": "3 H at 1.09 to 1.10 Å and 1 C at 1.52 Å", "C3": "1 O at 1.24 Å and 2 N at 1.33 and 1.40 Å", "C4, C6 and C7": "2 H at 1.09 to 1.10 Å (107 to 109° apart) and 2 C at 1.50 to 1.53 Å (C–C–C 111 to 113°)", "C8": "1 H at 1.10 Å and 3 C (2 at 1.52 and 1 at 1.53 Å)", "C9": "1 O at 1.23 Å, 1 N at 1.37 Å and 1 C at 1.50 Å", "H1, H2, H3, H4, H5, H7, H8, H9, H10, H11, H13, H14, H15, H16, H17, H18, H19 and H20": "1 C at 1.09 to 1.10 Å", "H6 and H12": "1 N at 1.02 to 1.03 Å, facing 1 O at 1.78 to 1.90 Å (N–H···O 132 to 175°)", "O1 and O2": "1 C at 1.23 to 1.24 Å", "N1 and N2": "1 H at 1.02 to 1.03 Å and 2 C at 1.33 to 1.45 Å (C–N–C 124 to 129°)"}, "lowest_mixture_of_other_formulas": [{"formula": "NH3·H2O", "space_group": "Pbca", "share_of_atoms": 0.412, "formation_energy_eV_per_atom": -0.675}, {"formula": "CH4", "space_group": "I-43m", "share_of_atoms": 0.368, "formation_energy_eV_per_atom": -0.258, "structure_is_from": "the Materials Project"}, {"formula": "C", "share_of_atoms": 0.221}], "energy_above_that_mixture_meV_per_atom": 69}, "measured": ["Measured at 98 K: a = 4.846 Å, b = 9.544 Å, c = 13.205 Å, α = 78.88°, β = 87.97° and γ = 81.23° (Hashizume et al., Acta Crystallographica B, 2003; COD 2103903). The relaxed volume is 7.3% smaller. In the measured cell, the relaxed fractional coordinates put the farthest atom 0.56 Å from its measured place.", "The calculation began from the structure of COD 2103905 (Hashizume et al., Acta Crystallographica B, 2003, doi:10.1107/S0108768103005792)."], "notes_on_the_results": {"notes": ["DFT reaches this structure both by itself and after a learned potential has taken the relaxation's first steps. No distortion of lower symmetry was looked for, except any that an order of spins or orbitals brings, so the crystal may be unstable against one.", "The crystal's relaxation moved far from the starting structure.", "Its volume ends 13% smaller and its cell's a ends 10% shorter than in the measured structure from which it began. The calculation leaves out thermal and zero-point expansion.", "The strongest bonds, judged by their lengths, form separate C₁₀H₂₀O₂N₂ groups, and the shortest contact between those is H–O at 1.78 Å. Between atoms other than H it is O–N at 2.81 Å.", "No moments survive from a start with parallel spins.", "The band gap is direct, at the zone-boundary point k = (0, 0, 0.5). The valence bands are as high at a point near k = (0.15, 0.01, 0.48), to within 0.01 eV. Here k is in the reciprocal axes of the conventional cell."]}, "run_times": {"relaxation_and_ground_state": ["The learned potential PET-MAD, first guess at the structure, which DFT may not use (68 atoms): 50 s on 4 vCPUs (AMD EPYC).", "r²SCAN+rVV10 single point, 2 runs (68 atoms, 16 k-points, spin-polarised): 8 to 11 s each on 16 vCPUs (AMD EPYC).", "r²SCAN+rVV10 relaxation, 5 runs (68 atoms): from 10 s (16 k-points, 2 steps) to 62 s (16 k-points, 14 steps) on 16 vCPUs (Intel Xeon), summing to 3.1 min.", "r²SCAN+rVV10 single point with band energies, 2 runs (68 atoms, 20 k-points): 13 s (bands at 82 k-points) and 14 s (bands at 31 k-points) on 16 vCPUs.", "Together these used 65 vCPU-minutes."]}}